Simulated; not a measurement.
{"formula": "Sr3Mg2Au4", "space_group": "C2/m", "property": "plasma frequency and Fermi velocity", "method": {"name": "r²SCAN", "program": "The DFT code and BoltzTraP2 26.3.1", "known_error": "In our tests on 28 metals, its plasma frequencies missed the measured ones by 13% in the median and were mostly too high, most of all in the magnets Fe and FeSn, at 1.7 and 2.6 times the measured."}, "notes": ["BoltzTraP2 interpolated the bands from 1822 irreducible k-points. The sums over the Fermi surface are at 300 K, without spin–orbit coupling. The plasma frequency is Drude's, unscreened. All electrons are taken to have one mean free path λ, which isn't calculated. Correlations that make electrons heavier are left out."], "values": {"plasma_frequency_eV": 3.95, "rms_fermi_velocity_1e5_m_per_s": 5.58, "resistivity_times_mean_free_path_1e-16_ohm_m2": 19.1, "lowest_plasma_frequency_eV": 3.39, "highest_plasma_frequency_eV": 4.36, "resistivity_times_mean_free_path_along_best_axis_1e-16_ohm_m2": 16.4, "resistivity_times_mean_free_path_along_worst_axis_1e-16_ohm_m2": 24.6}, "structure": {"cell": {"a": 12.34, "b": 4.52, "c": 9.294, "beta": 113.9}, "sites": [["Sr", "2a", 0, 0, 0], ["Sr", "4i", 0.3745, 0, 0.2963], ["Mg", "4i", 0.3203, 0, 0.6482], ["Au", "4i", 0.086, 0, 0.4234], ["Au", "4i", 0.286, 0, 0.9253]], "relaxed_in": "r²SCAN", "starting_structure": "a calculated one from the Alexandria database"}, "ground_state": {"method": "r²SCAN", "program": "dft", "energy_above_hull_meV_per_atom": 34, "magnetic_order": "none"}, "notes_on_the_results": {"notes": ["The plasma frequency is 4.36 eV along b, 4.02 at 17° from a and 3.39 at 17° from the normal to the ab plane, with a root mean square of 3.95. On their own k-mesh, these sums have 0.50 states per eV and atom at the Fermi level.", "The resistivity times λ is 16.4 × 10⁻¹⁶ Ω m² along b, 18.1 at 18° from a and 24.6 at 18° from the normal to the ab plane, with a harmonic mean of 19.1."]}, "run_times": {"this_property": ["r²SCAN single point with band energies, 8 runs (9 atoms, 240 k-points): from 12 s (bands at 104 k-points) to 31 s (bands at 911 k-points) on 16 vCPUs (AMD EPYC), summing to 2.8 min.", "BoltzTraP2, band interpolation and Boltzmann transport, 4 runs (9 atoms): from 3 s (5 bands, 104 irreducible k-points) to 16 s (6 bands, 1,822 irreducible k-points) on 4 vCPUs (AMD EPYC), summing to 29 s.", "Together these used 47 vCPU-minutes."]}}